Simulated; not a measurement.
{"formula": "Y2Ir3AuGa4", "space_group": "P-4m2", "property": "optical response and colour of a metal", "method": {"name": "r²SCAN", "program": "dft", "known_error": "In our tests on 21 metals, its reflectance near 633 nm missed the measured one by 4 percentage points in the median, but by 19 to 28 in copper, TiN and AuAl₂, and in an earlier test by 38 in VN."}, "notes": ["The spectrum is that of independent particles, without local fields or spin–orbit coupling. The free electrons' damping isn't calculated, but taken as 0.1 eV. The transitions between bands are smeared by 0.1 eV, and their lifetimes, which would smooth peaks and dips, are left out.", "A reflectance is a flat surface's at normal incidence, and the colour is that of its mirror reflection in daylight. They and ε are means over polarisations. The film is free-standing and has that mean ε, and the sunlight is AM1.5G. The sphere is far smaller than the wavelength, and a value for a range is a mean over photon energy. The dip is the lowest clear local minimum from 390 to 750 nm, and its place is only rough.", "The lowest plasmon is taken as the first energy at which ε₁ rises through zero with an ε₂ under 2, or under 5 if that zero is sharp. The strongest peak of energy loss can lie far higher. Over 8 eV ε₁ often grazes zero, so the plasmon can be many eV wide, and another zero could have counted. Its energy hasn't been tested against measurement."], "structure": {"cell": {"a": 4.087, "c": 10.871}, "sites": [["Y", "2g", 0, 0.5, 0.2588], ["Ir", "1a", 0, 0, 0], ["Ir", "2g", 0, 0.5, 0.6368], ["Au", "1b", 0.5, 0.5, 0], ["Ga", "1c", 0.5, 0.5, 0.5], ["Ga", "1d", 0, 0, 0.5], ["Ga", "2g", 0, 0.5, 0.862]], "relaxed_in": "r²SCAN", "starting_structure": "a calculated one from the Alexandria database"}, "values": {"unscreened_plasma_energy_of_free_electrons_eV": 4.13, "least_unscreened_plasma_energy_over_polarisations_eV": 2.96, "polarisation_of_plasmon_and_onset": "across c", "lowest_plasmon_eV": 14.88, "interband_onset_eV": null, "reflectance_percent": {"450 nm": 56, "550 nm": 50, "633 nm": 55, "650 nm": 57}, "permittivity_at_633_nm": {"ε1": -3.6, "ε2": 16}, "dip_in_reflectance": {"wavelength_nm": 560, "reflectance_percent": 50}, "interband_ε2": {"0.5 eV": 88, "0.75 eV": 51, "1 eV": 33, "1.25 eV": 29, "1.5 eV": 24, "2 eV": 16, "3 eV": 11, "5 eV": 8.3}, "plasmonic_quality_−ε1/ε2_at_633_nm": 0.23, "colour_CIELAB": {"L*": 77, "a*": 3, "b*": -3, "C*": 4}, "sunlight_absorbed_by_an_opaque_piece_percent": 39, "daylight_through_a_10_nm_film_percent": 28, "width_of_hyperbolic_range_eV": 0.0, "absorption_of_a_small_sphere_in_water_um2_per_um3": {"400 to 700 nm": 19, "700 to 1350 nm": 5.4}, "mean_interband_ε2_from_800_to_2500_nm": 41}, "ground_state": {"method": "r²SCAN", "program": "dft", "energy_above_hull_meV_per_atom": 68, "magnetic_order": "none"}, "notes_on_the_results": {"notes": ["The free electrons' plasma energy is 4.13 eV (4.6 across c and 3.0 along c). The plasmon is given for light polarised across c, where the crystal conducts best. That polarisation's ε₁ first rises through zero at 3.91 eV, but with an ε₂ of 7.5 that is too damped to count as a plasmon. The lowest zero that is sharp, or has little loss, is the plasmon at 14.88 eV.", "For light polarised across c, the ε₂ of the transitions between bands is already over 1 at 0.3 eV, the lowest energy that is looked at, so no onset is given. A clear window, in which it stays under 1 just above the plasmon, is looked for only where the plasmon lies under 5 eV.", "The absorption of a small sphere of it in water has no strong, clear peak between 0.5 and 5 eV, but rises to 54 μm² per μm³ by 5 eV. The sphere's plasmon needs ε₁ near −3.5 and a small ε₂.", "From 4.24 eV to 5.12 eV, ε₁ is negative for one polarisation and positive for another, and that is the widest of several such stretches. But to count as hyperbolic it has to be larger in size than ε₂ in both, and no such range is 0.05 eV wide. Within that stretch it comes nearest at 4.72 eV, where ε is 1.4 + 7.4i across c and −1.1 + 8.0i along c."]}, "run_times": {"this_property": ["r²SCAN single point with independent-particle optics (10 atoms, 324 k-points, 162-point k-mesh for the optics, 155 bands, k·p interpolation between the k-points): 2.2 min on 4 vCPUs (Intel Xeon)."]}}